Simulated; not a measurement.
{"formula": "CuNb3O8", "space_group": "P2_1/c", "property": "point defect", "of": {"defect": "interstitial O"}, "method": {"name": "r²SCAN supercell at one k-point, searched from several starting structures in PBEsol, relaxed in VASP, given its energies by single points in our DFT code, corrected for its size, and set against HSE06's band edges", "program": "VASP 6.6.1 for the supercells' structures, with our DFT code for their energies, our DFT code for the band edges and the permittivity, and pydefect 0.10.1 for the correction", "known_error": "This sort of defect wasn't checked systematically, but donors' levels deeper than 0.1 eV were 0.4 eV from measured ones on average, and anion vacancies' 0.6 eV; formation energies were 0.5 eV off for Schottky and Frenkel pairs, nearly all in halides, and a like calculation of neutral oxygen vacancies was 0.8 eV off. All those tests but the oxygen vacancies' had VASP's energies for the supercells, and not our DFT code's. The cells weren't relaxed again in our DFT code, which would usually change the energies only slightly. A capture's relaxation and emission peak are more sensitive to that."}, "notes": ["Charges from 0 to −2 were calculated, in a supercell of 96 atoms whose images lie 9.1 Å apart. There, at one mean-value k-point, away from Γ, VASP relaxed nine defect structures with PBEsol, and then, with r²SCAN, the best at each charge that the defect held. A relaxation stops, often at its first step in the second functional, once it is predicted to gain under 4 meV more in the first or 8 meV in the second, and that gain is counted. One that runs out of steps may have up to 50 meV left. The size correction (after Kumagai and Oba) uses a static permittivity of 28 to 54 by axis.", "O₂ is taken as no richer than at 1000 K and 1 bar, and all else is at 0 K.", "Each charge's spin was chosen at a k-point that splits degenerate levels, and in PBEsol unless another came close there, so a higher one may be the true one. Only its likeliest places were calculated, so a lower one may have been missed. Only the nearest neighbours are listed, so longer bonds may be left out.", "The remaining notes are on the crystal's structure and ground state.", "r²SCAN binds monovalent Cu in oxides too weakly against divalent Cu and the metal, by about 0.1 eV for each Cu atom in our test against measurement. So it makes Cu₂O unstable against CuO and Cu, though the real one is stable.", "r²SCAN puts Cu's and Ag's filled d levels too high, so such a compound's gap is typically 0.8 to 1.5 eV too narrow, and can close."], "caution": "Some of these results are doubtful; see the notes after them.", "values": {"host_band_gap_eV": 1.77, "stable_charges": [0, -1, -2], "further_charges_may_be_stable": true, "transition_levels": [{"charges": "0/-1", "above_valence_band_eV": null, "below_conduction_band_eV": null}, {"charges": "-1/-2", "above_valence_band_eV": 0.98, "below_conduction_band_eV": 0.8}], "formation_energy_with_fermi_level_at_valence_band_top_eV": {"0": null, "-1": 2.57, "-2": 3.54}, "formation_energy_with_fermi_level_in_mid_gap_eV": 1.68, "growth_for_these_energies": {"favours_the_defect": "most", "chemical_potentials_from_elements_at_0_K_eV": {"O": -1.54}, "in_equilibrium_with": ["the phases into which the crystal would decompose, in its place", "elemental Cu", "solid CuO from the Materials Project"]}, "unpaired_electrons": {"-1": 1, "-2": 0}, "capture_of_a_carrier": {"charge_before": -2, "captures": "hole", "zero_phonon_line_eV": 0.98, "relaxation_energy_eV": null, "mean_phonon_energy_meV": null, "huang_rhys_factor": null, "classical_barrier_to_nonradiative_capture_eV": null, "emission_peak_if_radiative_eV": null, "emission_width_at_300_K_eV": null}}, "structure": {"cell": {"a": 7.523, "b": 5.047, "c": 15.314, "beta": 107.35}, "sites": [["Cu", "4e", 0.2409, 0.244, 0.0801], ["Nb", "4e", 0.0164, 0.7448, 0.1645], ["Nb", "4e", 0.2478, 0.7494, 0.4242], ["Nb", "4e", 0.4911, 0.2378, 0.3324], ["O", "4e", 0.0032, 0.0692, 0.0987], ["O", "4e", 0.0849, 0.581, 0.7844], ["O", "4e", 0.1475, 0.0734, 0.4527], ["O", "4e", 0.2349, 0.6025, 0.1549], ["O", "4e", 0.2782, 0.0781, 0.8452], ["O", "4e", 0.3507, 0.6028, 0.5387], ["O", "4e", 0.416, 0.0724, 0.2182], ["O", "4e", 0.4585, 0.5737, 0.8995]], "relaxed_in": "r²SCAN", "starting_structure": "a calculated one from the Materials Project"}, "ground_state": {"method": "r²SCAN", "program": "our DFT code", "energy_above_hull_meV_per_atom": 18, "magnetic_order": "none"}, "notes_on_the_results": {"notes": ["Aligned by the mean electrostatic potential, HSE06's valence-band top lies 0.70 eV below r²SCAN's, and its conduction-band bottom 0.24 eV above r²SCAN's, whose gap is 0.84 eV with the supercell's settings. Unless it is said below, a deep level stays put while those edges move, so its depth changes by that edge's shift.", "The formation energies and levels are from single points in our DFT code with r²SCAN, at the same k-point, on the structures that VASP relaxed: the perfect cell's and the defect's at charges of 0, −1 and −2. The elements' energies are our DFT code's too, as the chemical potentials are. The structures, the spins, the orbitals that decide which states count, the band masses and the relaxation that follows a capture are VASP's. So are r²SCAN's own gap and band edges above, and the energy by which the perfect crystal traps a carrier, which therefore compares only roughly with the energies here.", "The level (0/−1) isn't given: a further hole may well be held like the one before it, but this method can't show how deeply. It isn't known whether the defect can turn positive.", "At a charge of −2, it has 3 Nb at 2.02 to 2.16 Å and 3 O at 2.21 to 2.27 Å, and 2 O atoms have moved 0.6 to 0.7 Å away from it. At a charge of −1, with one unpaired electron and 51% of the atoms' spin on two Cu, it has 3 Nb at 2.07 to 2.14 Å, 3 O at 2.24 to 2.28 Å and 1 Cu at 2.50 Å, and 2 O atoms have moved 0.7 to 0.8 Å away from it.", "These energies put the crystal 18 meV per atom above its competing phases of other formulas, which is within the functional's error, so it is taken as level with them, which narrows the chemical potentials' range or fixes them. From its element at 0 K, whatever else that would form, it costs 1.54 eV less.", "At a charge of −2 the defect can capture a hole from the valence-band top, which frees 0.98 eV. The energy that the atoms then give to phonons is uncertain, since before they move the captured carrier may lie partly in a band, so it isn't given, and nor is what follows from it. Any error in HSE06's gap passes into these energies. The hole is taken from its band's edge, though by this method it first traps itself in this crystal, by perhaps 0.16 eV, which would lower the zero-phonon line by as much.", "These further numbers aren't settled. By r²SCAN's own states, at 0, −1 and −2, (0/−1) lies 1.06 eV inside the valence band. A carrier in a wide orbital is counted from its band edge there, and moves with it from r²SCAN to HSE06. The energy of so spread a hole depends on the cell. At its one k-point, the perfect crystal's highest filled level lies 0.02 eV below the valence-band top.", "These numbers aren't settled, and are only for information. With the Fermi level at the valence-band top, the formation energy came out at 2.52 eV or less at a charge of 0. A bound isn't a run's energy, but that of the next charge with a weakly bound carrier added."]}, "run_times": {"this_property": ["Our DFT code, r²SCAN single point (48 atoms, 18 k-points): 26 s on 4 vCPUs (AMD EPYC).", "Our DFT code, HSE06 single point with band energies (48 atoms, 32 k-points, bands at 2 k-points): 9.2 min on 32 vCPUs (AMD EPYC).", "Our DFT code, r²SCAN single point with band energies (48 atoms, 36 k-points, bands at 4 k-points): 18 s on 16 vCPUs (AMD EPYC).", "Our DFT code, r²SCAN DFPT Γ-point phonons, permittivity and Born charges with their ground state (48 atoms, 48 k-points, further k-points of its own for the field's response): 11 min on 16 vCPUs (AMD EPYC).", "pydefect, finite-size charge corrections, 10 runs: 2 to 4 s each on 4 vCPUs, summing to 27 s.", "Our DFT code, r²SCAN single point, 4 runs (1 k-point): from 31 s (97 atoms, charged cell) to 70 s (97 atoms, spin-polarised, charged cell) on 4 vCPUs (Intel Xeon), summing to 3.0 min.", "Its runs, timed or not, include those on the perfect crystal, and any on an element, but not those behind its hull of competing phases."]}}